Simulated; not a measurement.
{"formula": "Ba2HgS5", "space_group": "Pnma", "property": "the band gap in LAK, TASK, mTASK or HLE17, semilocal stand-ins for a hybrid", "method": {"name": "a meta-GGA made for gaps, starting from the crystal as relaxed in r²SCAN+rVV10", "program": "VASP 6.6.1", "settings": {"functional": "LAK"}, "run_in": "LAK", "in_general": "Each meta-GGA is self-consistent on the ground state's structure and magnetic order, without spin–orbit coupling. Against measured gaps, our mean signed errors for s–p semiconductors and for insulators over 4.5 eV were: TASK +0.1 and −0.5 eV, mTASK +0.4 and +0.5, LAK −0.2 and −2.4, HLE17 −0.3 and −1.7, and r²SCAN −0.6 and −2.5. All were low for oxides with empty d shells, and TASK averaged −0.7 in oxides and fluorides. VASP gives the levels, and our own scripts find the band edges. Any check in GPAW calls Libxc through a wrapper of our own for LAK and HLE17, and makes some of its PAW files afresh."}, "values": {"band_gap_in_LAK_in_eV": 2.12, "excess_of_the_least_direct_gap_over_the_band_gap_in_LAK_in_eV": 0}, "structure": {"cell": {"a": 12.203, "b": 8.611, "c": 8.334}, "sites": [["Ba", "8d", 0.1878, 0.0067, 0.1431], ["Hg", "4c", 0.4915, 0.25, 0.9845], ["S", "4c", 0.1771, 0.25, 0.4448], ["S", "4c", 0.3056, 0.25, 0.9097], ["S", "4c", 0.4725, 0.25, 0.4296], ["S", "8d", 0.068, 0.5499, 0.8024]], "relaxed_in": "r²SCAN+rVV10", "starting_structure": "a measured one from the Crystallography Open Database"}, "notes_on_the_results": {"notes": ["Band gap in LAK, by VASP, on the structure that r²SCAN+rVV10 gave: 2.12 eV, direct, at a point near k = (0, 0, 0.42). Here k is in the reciprocal axes of the conventional cell.", "Band gap in r²SCAN+rVV10 itself, by our DFT code in the ground state: 1.90 eV, direct, at a point near k = (0, 0, 0.42)."]}, "run_times": {"this_calculation": ["VASP, LAK ground state and band-edge search (32 atoms, 18 k-points): 33 min on 16 vCPUs (AMD EPYC)."]}}